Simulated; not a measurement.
{"formula": "Co7Ni5", "space_group": "Pmm2", "property": "magnetic moments under pressure", "method": {"name": "r²SCAN, from cells of slightly less and more volume with the shape and atoms relaxed, at 0 K", "program": "dft", "known_error": "In our tests of r²SCAN on three strongly magnetic metals, the net moment's fall with pressure was within 12% of the measured one in two of them, but three times too small in YFe₂, and in 29 crystals whose d ln m/d ln V was 1 or more, another meta-GGA found no magnetic order in half, and typically differed by a factor of two in the rest."}, "notes": ["The remaining notes are on the crystal's structure and ground state.", "r²SCAN puts the magnetic metals Cr, Fe and Co too low in energy beside many of their compounds, so one that has been made can seem unstable, most of all where that element is among its competing phases.", "r²SCAN can give a metal moments that are too large, or that the real one lacks, and can choose the wrong order."], "structure": {"cell": {"a": 2.459, "b": 7.421, "c": 6.994}, "sites": [["Co", "1a", 0, 0, 0], ["Co", "1a", 0, 0, 0.4977], ["Co", "1d", 0.5, 0.5, 0.7441], ["Co", "2g", 0, 0.3329, 0.4954], ["Co", "2h", 0.5, 0.1659, 0.2463], ["Ni", "1d", 0.5, 0.5, 0.2455], ["Ni", "2g", 0, 0.3333, 0.9958], ["Ni", "2h", 0.5, 0.1663, 0.747]], "relaxed_in": "r²SCAN", "starting_structure": "a calculated one from the Alexandria database"}, "values": {"log_moment_slope_with_log_volume": 0.54, "hydrostatic_bulk_modulus_GPa": 217}, "ground_state": {"method": "r²SCAN", "program": "dft", "energy_above_hull_meV_per_atom": 36, "magnetic_order": "ferromagnetic"}, "notes_on_the_results": {"notes": ["With 2% less and more volume (steps of 0.02 in ln V), and the shape and atoms relaxed, in the same magnetic order, the pressure changes by +4.57 and −4.12 GPa, which is a bulk modulus of 217 GPa. Each 1% of volume changes a by 0.36%, b by 0.37% and c by 0.27%.", "The integral of the spin density's size, which is 1.59 μB per atom, changes by −1.07% when squeezed and by +1.08% when stretched, so d ln m/d ln V is 0.54. The net moment changes by −0.162 and +0.171 μB per formula unit."]}, "run_times": {"this_property": ["r²SCAN relaxation in a fixed cell, 8 runs (12 atoms, 700 k-points, spin-polarised): from 52 s (1 step) to 1.8 min (4 steps) on 16 vCPUs (AMD EPYC), summing to 10 min."]}}